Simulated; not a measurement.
{"formula": "LaZn3", "space_group": "Cmcm", "property": "Bader charges", "method": {"name": "r²SCAN, with Bader's analysis of the density", "program": "our DFT code", "known_error": "In our tests on over 100 crystals, our DFT code's and VASP's mean charges of an element differed by 0.01 e in the median, and by about 0.3 e at most, in perchlorates, where our DFT code's match a calculation with all the electrons."}, "notes": ["Sites are numbered by element in the order of the structure's list, and are given only where an element's atoms differ by 0.05 e or more.", "A Bader charge is not an oxidation state: in a salt it's usually smaller, and in an alloy it also counts how the atoms share the space.", "Our own script averages the atoms' charges, and gives any maximum of the density on a bond between two like atoms of a non-metal or metalloid to those atoms.", "Electrons between the atoms, as in an electride, count as an atom's unless the density has a maximum there."], "caution": "The crystal's structure or ground state is in some doubt; see the notes after the results.", "structure": {"cell": {"a": 4.643, "b": 10.471, "c": 6.609}, "sites": [["La", "4c", 0, 0.1008, 0.25], ["Zn", "4c", 0, 0.7972, 0.25], ["Zn", "8f", 0, 0.3812, 0.0614]], "relaxed_in": "r²SCAN", "starting_structure": "a calculated one from the Alexandria database"}, "values": {"mean_charges_e": {"La": 1.34, "Zn": -0.45}, "charges_of_unlike_sites_e": {"Zn1": -0.51, "Zn2": -0.42}, "mean_basin_volumes_Å3": {"La": 22.9, "Zn": 19.1}}, "ground_state": {"method": "r²SCAN", "program": "our DFT code", "energy_above_hull_meV_per_atom": 21, "magnetic_order": "none"}, "notes_on_the_results": {"notes": ["The remaining notes are on the crystal's structure and ground state.", "Learned potentials relaxed some other structures of this formula and put them higher, and DFT didn't calculate them, so one may still be lower."]}, "run_times": {"this_property": ["Our DFT code, r²SCAN single point with Bader charges (8 atoms, 576 k-points): 31 s on 4 vCPUs (AMD EPYC)."]}}